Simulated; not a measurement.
{"formula": "Nd4InSbS9", "space_group": "P4_32_12", "property": "relaxed structure and ground state", "method": {"name": "PBE", "program": "our DFT code", "in_general": "The crystal is relaxed with density functional theory in our DFT code, a plane-wave PAW code, using PBE, a GGA functional, with spin. DFT starts from a learned potential's guess (PET-MAD or PET-OMat) where that lies near the starting structure, and from the starting structure too where the guess goes far. A few collinear magnetic orders are tried wherever a moment survives, and the relaxation keeps the starting symmetry unless such an order lowers it. All this is at 0 K, for perfectly ordered crystals, without zero-point energy, spin–orbit coupling, a Hubbard U or long-range dispersion forces.", "caveats": ["Holding 4f in the core can leave false steps in formation energy against La and Lu, which keep it in the valence. We haven't measured them in PBE. A frozen 4f shell overstates the lanthanides' contraction. In our r²SCAN tests against measured cells, insulators' volumes were typically 2% too large with Pr or Nd and 1 to 2% too small with Dy to Tm, against 0.5% too large with Y, La or Lu.", "Our PAW files hold the 4f electrons of Nd in the core, as those of a trivalent ion, so its 4f moments and levels are left out unless a method treats that shell by name."]}, "notes": ["Nd is calculated as trivalent, with its 4f electrons held in the core, so their moment and levels are left out. Its PAW file is pslibrary's, regenerated by Quantum ESPRESSO 7.5's atomic code with an added f projector that was set by agreement with VASP.", "Holding 4f in the core can leave false steps in formation energy against La and Lu, which keep it in the valence. We haven't measured them in PBE. A frozen 4f shell overstates the lanthanides' contraction. In our r²SCAN tests against measured cells, insulators' volumes were typically 2% too large with Pr or Nd and 1 to 2% too small with Dy to Tm, against 0.5% too large with Y, La or Lu."], "structure": {"cell": {"a": 10.244, "c": 28.108}, "sites": [["Nd", "8b", -0.0018, 0.2349, 0.3008], ["Nd", "8b", 0.0095, 0.3471, 0.4478], ["Nd", "8b", 0.0567, 0.7251, 0.5939], ["Nd", "8b", 0.059, 0.2733, 0.5896], ["In", "8b", 0.0115, 0.7944, 0.454], ["Sb", "8b", 0.0121, 0.1376, 0.8062], ["S", "4a", 0.1971, 0.1971, 0], ["S", "4a", 0.8208, 0.8208, 0], ["S", "8b", -0.0037, 0.4964, 0.7825], ["S", "8b", 0.0061, 0.6001, 0.4014], ["S", "8b", 0.003, 0.9852, 0.3979], ["S", "8b", 0.0144, 0.1713, 0.7115], ["S", "8b", 0.0233, 0.8097, 0.7], ["S", "8b", 0.1757, 0.7016, 0.874], ["S", "8b", 0.1873, 0.298, 0.3723], ["S", "8b", 0.2003, 0.7988, 0.9917]], "relaxed_in": "PBE", "starting_structure": "a measured one from the Crystallography Open Database", "before_relaxation": {"space_group": "P4_32_12", "cell": {"a": 10.072, "c": 27.829}, "sites": [["Nd", "8b", 0.0016, 0.233, 0.3007], ["Nd", "8b", 0.0103, 0.3494, 0.4472], ["Nd", "8b", 0.0562, 0.7277, 0.5924], ["Nd", "8b", 0.0597, 0.2756, 0.5883], ["In", "8b", 0.013, 0.7957, 0.4531], ["Sb", "8b", 0.0092, 0.1414, 0.8054], ["S", "4a", 0.193, 0.193, 0], ["S", "4a", 0.8165, 0.8165, 0], ["S", "8b", 0.001, 0.4967, 0.7814], ["S", "8b", 0.0036, 0.6021, 0.401], ["S", "8b", 0.0047, 0.9904, 0.3989], ["S", "8b", 0.0099, 0.1771, 0.7112], ["S", "8b", 0.02, 0.812, 0.7003], ["S", "8b", 0.1766, 0.7015, 0.8736], ["S", "8b", 0.1899, 0.2981, 0.372], ["S", "8b", 0.1975, 0.7934, 0.9943]]}}, "values": {"volume_Å3_per_atom": 24.58, "density_g_per_cm3": 4.96, "formation_energy_eV_per_atom": -1.529, "band_gap_eV": 2.2, "least_direct_gap_eV": 2.2, "magnetic_order_without_4f_moments": "none"}, "measured": ["The calculation began from the structure of COD 4117408 (Zhao et al., Journal of the American Chemical Society, 2012, doi:10.1021/ja2109008)."], "notes_on_the_results": {"notes": ["Relaxed Nd₄InSbS₉: space group P4_32_12, 120 atoms in the primitive cell, 24.58 Å³ per atom, 4.96 g/cm³", "Neighbours: Nd1 has 8 S (6 at 2.80 to 2.90 and 2 at 3.47 to 3.56 Å) [1 more S at 3.74 Å]. Nd2 has 8 S (6 at 2.83 to 2.90 and 2 at 3.71 to 3.73 Å) [1 more S at 3.96 Å]. Nd3 has 8 S (7 at 2.82 to 3.12 and 1 at 3.79 Å). Nd4 has 7 S (6 at 2.81 to 2.96 and 1 at 3.61 Å) [1 more S at 3.89 Å]. In has 4 S at 2.47 to 2.51 Å [InS₄ tetrahedron, angles 104 to 114°]. Sb has 4 S at 2.47 to 2.87 Å [SbS₄, all to one side, with angles of 79 to 161°]. S1 has 2 In at 2.50 Å (109° apart) and 4 Nd (2 at 3.47 and 2 at 3.79 Å). S2 has 4 Nd (2 at 2.85 and 2 at 2.96 Å). S3 and S9 have 4 Nd at 2.80 to 2.96 Å. S4 has 1 In at 2.48 Å and 3 Nd (1 at 2.88 and 2 at 2.90 Å). S5 has 1 In at 2.51 Å, 1 Sb at 2.87 Å and 2 Nd at 2.89 and 2.95 Å. S6 has 2 Sb at 2.49 and 2.68 Å and 3 Nd (1 at 2.89, 1 at 3.61 and 1 at 3.71 Å). S7 has 1 Sb at 2.47 Å and 3 Nd (1 at 2.88, 1 at 2.90 and 1 at 3.12 Å). S8 has 4 Nd (1 at 2.80, 2 at 2.82 and 1 at 2.86 Å). S10 has 1 In at 2.47 Å and 3 Nd (1 at 2.89, 1 at 2.93 and 1 at 3.56 Å). The shortest Nd–Sb distance is 3.82 Å and Sb–Sb 3.83 Å.", "Formation energy: −1.529 eV per atom, from double hcp Nd (space group P6_3/mmc), tetragonal In (space group I4/mmm), rhombohedral Sb (space group R-3m) and orthorhombic S₈ (space group Fddd).", "Magnetism: no moments survive from a start with parallel spins. Nd's 4f moment is left out, since its 4f electrons are held in the core.", "Band gap (PBE): 2.20 eV, direct, at Γ."]}, "run_times": {"this_calculation": ["The learned potential PET-OMat, first guess at the structure, which DFT may not use (120 atoms): 18 s on 4 vCPUs (Intel Xeon).", "Our DFT code, PBE single point, 2 runs (120 atoms): 2.8 min (16 k-points) and 9.3 min (9 k-points, spin-polarised) on 16 vCPUs (AMD EPYC).", "Our DFT code, PBE relaxation (120 atoms, 9 k-points, 8 steps): 27 min on 16 vCPUs (AMD EPYC).", "Our DFT code, PBE single point with band energies, 2 runs (120 atoms, 9 k-points): 13 min (bands at 9 k-points) and 16 min (bands at 12 k-points) on 16 vCPUs (Intel Xeon).", "Together these used 18 vCPU-hours."]}}